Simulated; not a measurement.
{"formula": "BaCuSn2Se4", "space_group": "Cmcm", "property": "Mössbauer parameters", "of": {"nucleus": "119Sn"}, "method": {"name": "r²SCAN+rVV10", "program": "dft", "known_error": "In our tests its isomer shifts missed 27 measured ones by 0.12 mm/s on average, and its splittings were typically a quarter off, and too large for tin(II)."}, "notes": ["The parameters are for atoms at rest. Velocities are for the γ ray of 23.87 keV. The splitting has the sign of eQVzz, for the excited level's tabulated quadrupole moment Q of −132 mb (Stone, IAEA, INDC(NDS)-0833, 2021).", "The isomer shift is against CaSnO₃ or SnO₂, from the density at the nucleus by a straight line that is fitted to the measured shifts of 27 sites. How well it ranks similar crystals hasn't been tested.", "Spin–orbit coupling is left out, which can move the gradients at and beside Sn. In our tests it moved some heavy elements' by next to nothing, and Bi's in Bi₂Se₃ by over half."], "values": {"sites": {"Sn": {"isomer_shift_mm_per_s": 3.31, "quadrupole_splitting_mm_per_s": 0.24, "Vzz_1e21_V_per_m2": -2.75, "asymmetry": 0.48, "Vzz_axis": "at 15° to its shortest bond (to Se)"}}}, "structure": {"cell": {"a": 4.233, "b": 13.649, "c": 14.489}, "sites": [["Ba", "4c", 0, 0.1071, 0.25], ["Cu", "4c", 0, 0.8396, 0.25], ["Sn", "8f", 0, 0.3672, 0.056], ["Se", "4a", 0, 0, 0], ["Se", "4c", 0, 0.4247, 0.25], ["Se", "8f", 0, 0.2711, 0.6168]], "relaxed_in": "r²SCAN+rVV10", "starting_structure": "a calculated one from the Alexandria database"}, "ground_state": {"method": "r²SCAN+rVV10", "program": "dft", "energy_above_hull_meV_per_atom": 49, "magnetic_order": "none"}, "notes_on_the_results": {"notes": ["By Löwdin's projections, Sn's valence shell holds 1.76 s and 1.78 p electrons, of which the p orbital along the axis of Vzz holds 0.60 electrons, and the two across it 0.59 each on average. These counts move charge from anions to cations, so they compare only between sites with like neighbours, and to about 0.03 electron. In our tests an imbalance of under 0.2 electron followed the gradient poorly. In a few test crystals an s electron was worth about +3.6 mm/s of shift, and a p electron −0.4."]}, "run_times": {"this_property": ["r²SCAN+rVV10 single point with electric field gradients, 2 runs (16 atoms): 22 s (240 k-points) and 57 s (450 k-points) on 16 vCPUs (Intel Xeon).", "r²SCAN+rVV10 single point (16 atoms, 240 k-points): 41 s on 16 vCPUs (Intel Xeon).", "Together these used 32 vCPU-minutes."]}}